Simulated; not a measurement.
{"formula": "Mg3MoN4", "space_group": "Pmn2_1", "property": "point defect", "of": {"defect": "Nb on Mo's site"}, "method": {"name": "r²SCAN supercell at one k-point, searched from several starting structures in PBEsol, relaxed in VASP, given its energies by single points in our DFT code, corrected for its size, and set against HSE06's band edges", "program": "VASP 6.6.1 for the supercells' structures, with our DFT code for their energies, our DFT code for the band edges and the permittivity, and pydefect 0.10.1 for the correction", "known_error": "Twenty-four acceptors' levels were 0.26 eV from measured ones on average, and mostly too deep, and localised holes were up to 0.8 eV too deep; formation energies were 0.5 eV off for Schottky and Frenkel pairs, nearly all in halides, and a like calculation of neutral oxygen vacancies was 0.8 eV off. All those tests but the oxygen vacancies' had VASP's energies for the supercells, and not our DFT code's. The cells weren't relaxed again in our DFT code, which would usually change the energies only slightly."}, "notes": ["Charges from +3 to −1 were calculated, in a supercell of 64 atoms whose images lie 10.3 Å apart. There, at one mean-value k-point, away from Γ, VASP relaxed 19 defect structures with PBEsol, and then, with r²SCAN, the best at each charge that the defect held. A relaxation stops, often at its first step in the second functional, once it is predicted to gain under 4 meV more in the first or 8 meV in the second, and that gain is counted. One that runs out of steps may have up to 50 meV left. The size correction (after Kumagai and Oba) uses a static permittivity of 8.6 to 10.8 by axis.", "Where Nb has a partly filled d or f shell, its levels are less sure, since r²SCAN misplaces such a shell.", "The remaining notes are on the crystal's structure and ground state.", "The gap in r²SCAN is typically 20 to 30% too narrow, by our tests."], "caution": "Some of these results are doubtful; see the notes after them.", "values": {"host_band_gap_eV": 4.25, "stable_charges": null, "transition_levels": [{"charges": "+3/0", "above_valence_band_eV": null, "below_conduction_band_eV": null}, {"charges": "0/-1", "above_valence_band_eV": null, "below_conduction_band_eV": null}], "formation_energy_with_fermi_level_at_valence_band_top_eV": {"+3": null, "+2": null, "0": 2.14, "-1": 3.04}, "formation_energy_with_fermi_level_in_mid_gap_eV": 0.92, "growth_for_these_energies": {"chemical_potentials_from_elements_at_0_K_eV": {"Nb": -2.71, "Mo": -1.4}, "in_equilibrium_with": ["solid Mg₃N₂ from the Materials Project", "solid MgMoN₂ from the Materials Project", "solid Mg₂NbN₃ from the Materials Project"]}, "unpaired_electrons": {"+3": null, "0": 1, "-1": 0}}, "structure": {"cell": {"a": 6.726, "b": 5.816, "c": 5.229}, "sites": [["Mg", "2a", 0, 0.1612, 0], ["Mg", "4b", 0.2476, 0.3309, 0.4993], ["Mo", "2a", 0, 0.8293, 0.4906], ["N", "2a", 0, 0.1351, 0.5969], ["N", "2a", 0, 0.8266, 0.1381], ["N", "4b", 0.2305, 0.6774, 0.5976]], "relaxed_in": "r²SCAN", "starting_structure": "a calculated one from the Materials Project"}, "ground_state": {"method": "r²SCAN", "program": "our DFT code", "energy_above_hull_meV_per_atom": 0, "magnetic_order": "none"}, "notes_on_the_results": {"notes": ["Aligned by the mean electrostatic potential, HSE06's valence-band top lies 0.54 eV below r²SCAN's, and its conduction-band bottom 0.25 eV above r²SCAN's, whose gap is 3.46 eV with the supercell's settings. Unless it is said below, a deep level stays put while those edges move, so its depth changes by that edge's shift.", "The formation energies and levels are from single points in our DFT code with r²SCAN, at the same k-point, on the structures that VASP relaxed: the perfect cell's and the defect's at charges of +3, +2, +1, 0 and −1, and also as the trapped hole distorts it. The elements' energies are our DFT code's too, as the chemical potentials are. The structures, the spins, the orbitals that decide which states count and the relaxation that follows a capture are VASP's. So are r²SCAN's own gap and band edges above.", "The level (+3/0) isn't settled, since if the localised hole comes out too deep, it comes out too near the valence band. At the level (0/−1) the hole is localised on and around one N (one with 3 Mg and 1 Nb neighbours). Its energy is taken from the orbital that it empties, in the distorted cell with that orbital filled, since r²SCAN would spread it out, and moves with the valence-band top from r²SCAN to HSE06. In our tests holes that spread this far over their neighbours came out 0.2 to 0.3 eV too deep in a cell of the usual size.", "At a charge of −1, it has 4 N at 1.93 to 1.97 Å, where Mo had 4 N at 1.84 to 1.87 Å. At a charge of +3, it has 5 N at 1.88 to 2.27 Å, where Mo had 4 N at 1.84 to 1.87 Å, and lies 0.9 Å off the site, and one N atom has moved 1.4 Å off its site, and two N have formed a bond of 1.26 Å. At a charge of 0 the defect has the localised hole. 30% of its orbital is on one N, with 41% in all on two more N nearby. The first N's bond to Nb, of 1.93 Å, lengthens by 0.02 Å, and its 3 bonds to Mg, of 2.02 Å, lengthen by 0.05 Å.", "By these energies the crystal can't form from N₂ at 1000 K and 1 bar (−1.03 eV for N), so the growth that needs the least of that gas is taken, whether or not it is the best.", "The following capture's numbers are only for information, and aren't settled, since the carrier is loosely trapped, and in GaN such a one's emission came out 0.8 eV too low. At a charge of 0 the defect can capture an electron from the conduction-band bottom, which frees 3.35 eV. The atoms then move, by 1.0 amu^½ Å in mass-weighted distance, and give 0.41 eV to phonons, so the emission peaks at 2.94 eV. Of that relaxation, 0.21 eV is the correction for the cell's size, mostly for the ions' polarisation beyond it. The motion and its forces are only those within the cell. By the forces that set off that motion, the phonons' mean energy is 65 meV, and so the Huang–Rhys factor is 6.4. That makes the band 0.39 eV wide at half its height in the cold, and 0.42 eV at 300 K. The two states' parabolas cross 5.2 eV up, which is the classical barrier to capture without light. Any error in HSE06's gap passes into these energies.", "These numbers aren't settled, and are only for information. With the Fermi level at the valence-band top, the formation energy came out at 2.33 eV at a charge of +1.", "With the Fermi level less than 1.21 eV below the conduction-band bottom its energy is below zero, so it would form until it had pushed the Fermi level back.", "The size correction reaches 1.9 eV, so the energy at a charge of +3 is less sure. This Nb has no valence electron left to give once the defect's charge is −1, so at +3 the further holes are on the host's atoms. Only the nearest neighbours are listed, so longer bonds may be left out. HSE06 often makes so wide a gap too narrow, by a few tenths of an eV or, in the widest, by over 2 eV, so levels may lie further from one edge or both than is given, and one just inside the true gap may be missed. The edges' error also passes into the formation energies of charged states, and of those with a shallow or localised carrier.", "With two or more holes, this defect may have a lower structure than the search found, since the atoms around it can then bond or move in more ways than were tried. So the values that this is likeliest to change aren't given, and the others are for the structures that were found.", "The remaining notes are on the crystal's structure and ground state.", "Learned potentials relaxed some other structures of this formula and put them higher, and DFT didn't calculate them, so one may still be lower."]}, "run_times": {"this_property": ["Our DFT code, r²SCAN single point, 8 runs: from 7 s (16 atoms, 48 k-points) to 62 s (64 atoms, 1 k-point, spin-polarised, charged cell) on 4 vCPUs, summing to 4.0 min.", "Our DFT code, HSE06 single point with band energies (16 atoms, 36 k-points, bands at 6 k-points): 66 s on 16 vCPUs (AMD EPYC).", "Our DFT code, r²SCAN single point with band energies, 2 runs (16 atoms, 108 k-points): 15 s (bands at 4 k-points) and 22 s (bands at 14 k-points) on 4 vCPUs.", "Our DFT code, r²SCAN DFPT Γ-point phonons, permittivity and Born charges with their ground state (16 atoms, 48 k-points, further k-points of its own for the field's response): 91 s on 4 vCPUs (Intel Xeon 6975P-C).", "pydefect, finite-size charge corrections, 28 runs: 2 to 3 s each on 4 vCPUs (AMD EPYC), summing to 63 s.", "Its runs, timed or not, include those on the perfect crystal, and any on an element, but not those behind its hull of competing phases."]}}